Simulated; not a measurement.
{"formula": "ZrOS", "space_group": "P2_13", "property": "point defect", "of": {"defect": "Er on Zr's site"}, "method": {"name": "HSE06 supercell at one k-point, with the atoms held where r²SCAN left them after a search in PBEsol, and corrected for its size, with the 4f electrons of Er held in the core, as many as Er³⁺ has", "program": "VASP 6.6.1, with our DFT code for the band gap and the permittivities, and pydefect 0.10.1 for the correction", "known_error": "This sort of defect wasn't checked systematically, but donors' levels deeper than 0.1 eV were 0.3 eV from measured ones on average, and anion vacancies' 0.5 eV; any level at which the 4f shell of Er gains or loses an electron is missing, and so is any charge that needs one; it binds localised holes less deeply than our study in r²SCAN, by up to 2 eV in the widest gaps."}, "notes": ["Charges from +1 to −1 were calculated, in a supercell of 48 atoms whose images lie 9.9 Å apart. There, at one mean-value k-point, away from Γ, VASP relaxed ten defect structures with PBEsol, and then, with r²SCAN, the best at each charge that the defect held. A relaxation stops, often at its first step in the second functional, once it is predicted to gain under 4 meV more in the first or 8 meV in the second, and that gain is counted. One that runs out of steps may have up to 50 meV left. The size correction (after Kumagai and Oba) uses a static permittivity of 16.9.", "The remaining notes are on the crystal's structure and ground state.", "The gap in r²SCAN is typically 20 to 30% too narrow, by our tests."], "caution": "Some of these results are doubtful; see the notes after them.", "structure": {"cell": {"a": 5.723}, "sites": [["Zr", "4a", 0.3213, 0.3213, 0.3213], ["O", "4a", 0.905, 0.905, 0.905], ["S", "4a", 0.5821, 0.5821, 0.5821]], "relaxed_in": "r²SCAN", "starting_structure": "a measured one from the Crystallography Open Database"}, "values": {"stable_charges": null, "transition_levels": null}, "ground_state": {"method": "r²SCAN", "program": "our DFT code", "energy_above_hull_meV_per_atom": 0, "magnetic_order": "none"}, "notes_on_the_results": {"notes": ["VASP then ran HSE06 on two of the defect's structures and on the perfect cell, with the atoms held. Those are the states that were stable in r²SCAN or might become so, and the hybrid hasn't tested any other charge. The valence-band top is the perfect cell's highest level, moved by r²SCAN's step from its k-point to the true top, and the gap of 3.5 eV is HSE06's by our DFT code.", "Its levels in HSE06 aren't settled, since not every run finished soundly.", "Counting from the valence-band top, the study from r²SCAN's energies, in the same gap, has (0/−1) at 0.23 eV. That study's energy at a charge of 0 isn't plain r²SCAN's, whose self-interaction tends to spread a carrier. The trapped hole's energy is taken from its orbital, as calculated in the same structure without that carrier.", "These further numbers aren't settled. HSE06 has only a state at a charge of −1, and so no level.", "The remaining notes are on the crystal's structure and ground state.", "An estimate puts this formula's other structure higher. It rests on a stored DFT result in our DFT code's r²SCAN+rVV10, shifted by a fit to the scale of our DFT code's r²SCAN. Only the shift depends on a structure that a learned potential relaxed."]}, "run_times": {"this_property": ["Our DFT code, r²SCAN single point (12 atoms, 54 k-points): 7 s on 4 vCPUs (AMD EPYC).", "Our DFT code, HSE06 single point with band energies (12 atoms, 54 k-points, bands at 3 k-points): 35 s on 16 vCPUs (AMD EPYC).", "Our DFT code, r²SCAN single point with band energies (12 atoms, 5×5×5 k-mesh, bands at 4 k-points): 8 s on 4 vCPUs (AMD EPYC).", "Our DFT code, r²SCAN DFPT Γ-point phonons, permittivity and Born charges with their ground state (12 atoms, 54 k-points, further k-points of its own for the field's response): 15 s on 16 vCPUs (AMD EPYC).", "pydefect, finite-size charge corrections, 14 runs: 2 to 3 s each on 4 vCPUs (Intel Xeon), summing to 30 s.", "Its runs, timed or not, include those on the perfect crystal, and the semilocal search for the defect's structures."]}}